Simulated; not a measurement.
{"formula": "Ge5F12", "space_group": "P2_1/c", "property": "large polarons", "method": {"name": "r²SCAN+rVV10, by Fröhlich's model and Feynman's solution of it, from the band masses, the Born charges and the vibrations at Γ, with the response to a field in r²SCAN", "program": "dft", "known_error": "In our tests on six simple semiconductors and halides, the electrons' coupling lay within 20% of the value that follows from measurements in five (listed by Devreese, arXiv:cond-mat/0004497) and was half of it in CuCl (whose measured phonon we took from memory), and holes, edges of d or f bands and compounds of Pb, Bi or Po weren't tested."}, "notes": ["Masses are in electron masses, at the polar phonons' energy from each band edge, and α is the Fröhlich coupling. The model leaves out short-range forces, which can trap a carrier whatever its α.", "Here k is in the reciprocal vectors of the cell that is given.", "The remaining notes are on the crystal's structure and ground state.", "The gap of a halide in r²SCAN+rVV10 is typically 25 to 35% too narrow, by our tests."], "caution": "Some of these results are doubtful; see the notes after them.", "structure": {"cell": {"a": 8.325, "b": 7.559, "c": 7.678, "beta": 93.79}, "sites": [["Ge", "2a", 0, 0, 0], ["Ge", "4e", 0.2014, 0.0624, 0.62], ["Ge", "4e", 0.3981, 0.6368, 0.6718], ["F", "4e", 0.0471, 0.1343, 0.1836], ["F", "4e", 0.1394, 0.6661, 0.5887], ["F", "4e", 0.1654, 0.1035, 0.8895], ["F", "4e", 0.3347, 0.5617, 0.8809], ["F", "4e", 0.3482, 0.6204, 0.2339], ["F", "4e", 0.3744, 0.2113, 0.6608]], "relaxed_in": "r²SCAN+rVV10", "starting_structure": "a measured one from the Crystallography Open Database"}, "values": {"electron_frohlich_coupling": 8.67, "electron_polaron_binding_meV": null, "electron_polaron_mass_m_e": null, "hole_frohlich_coupling": 13.0, "hole_polaron_binding_meV": null, "hole_polaron_mass_m_e": null, "mean_longitudinal_polar_phonon_meV": 40}, "ground_state": {"method": "r²SCAN+rVV10", "program": "dft", "energy_above_hull_meV_per_atom": 6, "magnetic_order": "none"}, "notes_on_the_results": {"notes": ["ε∞ is 2.78 and ε₀ is 20.7, and 1/ε∞ − 1/ε₀, as a mean over directions, is 0.308. The longitudinal polar modes that screen most lie between 15 and 76 meV. One mean stands for them only roughly.", "Electrons, at a point near k = (0.2, 0.41, −0.51): the conductivity mass is 1.8, and α uses ⟨√m⟩² = 2.1. Summed over the polar modes, α is 8.67, and with a mean phonon of 40 meV the length √(ħ/2mω) is 6.7 Å. The polaron is bound by 435 meV, and its mass is 180. With the band's anisotropy, the coupling is taken to add to the polaron's mass as α = 9.80 would in a round band. By direction and band, the masses run from about 1.2 to 6.2 or more, so one mass stands for them only roughly. The polaron's binding and mass count as no value, since so strongly coupled a carrier may well trap itself and hop, which a large polaron's model doesn't describe.", "Holes, at a point near k = (0.41, 0, −0.51): the conductivity mass is 4.0, and α uses ⟨√m⟩² = 4.8, over 2 bands. Summed over the polar modes, α is 13.05, and with a mean phonon of 40 meV the length √(ħ/2mω) is 4.5 Å. The polaron is bound by 835 meV, and its mass is 3600. With the band's anisotropy, the coupling is taken to add to the polaron's mass as α = 15.41 would in a round band. The bands' mixing, which is left out, would make the polaron heavier. By direction and band, the masses run from about 1.5 to 26 or more, so one mass stands for them only roughly. The polaron's binding and mass count as no value, since so strongly coupled a carrier may well trap itself and hop, which a large polaron's model doesn't describe.", "The remaining notes are on the crystal's structure and ground state.", "Its volume ends 6% smaller than in the measured structure from which it began, which is beyond the usual error."]}, "run_times": {"this_property": ["r²SCAN+rVV10 finite-difference Γ-point phonons with their ground state (34 atoms, 3×3×3 k-mesh): 7.9 min on 16 vCPUs (AMD EPYC).", "r²SCAN DFPT permittivity and Born charges with their ground state (34 atoms, 3×3×3 k-mesh, further k-points of its own for the field's response): 26 s on 16 vCPUs (AMD EPYC).", "r²SCAN+rVV10 single point with band energies, 4 runs (34 atoms, 3×3×3 k-mesh): from 7 s (bands at 1 k-point) to 65 s (bands at 197 k-points) on 16 vCPUs (AMD EPYC), summing to 2.4 min.", "Together these used 2.9 vCPU-hours."]}}